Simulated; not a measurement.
{"formula": "Cu4Zn4Ga", "space_group": "I4/mmm", "property": "plasma frequency and Fermi velocity", "method": {"name": "r²SCAN", "program": "The DFT code and BoltzTraP2 26.3.1", "known_error": "In our tests on 28 metals, its plasma frequencies missed the measured ones by 13% in the median and were mostly too high, most of all in the magnets Fe and FeSn, at 1.7 and 2.6 times the measured."}, "notes": ["BoltzTraP2 interpolated the bands from 430 irreducible k-points. The sums over the Fermi surface are at 300 K, without spin–orbit coupling. The plasma frequency is Drude's, unscreened. All electrons are taken to have one mean free path λ, which isn't calculated. Correlations that make electrons heavier are left out."], "structure": {"cell": {"a": 7.827, "c": 3.764}, "sites": [["Cu", "8i", 0.3357, 0, 0], ["Zn", "8h", 0.3297, 0.3297, 0], ["Ga", "2a", 0, 0, 0]], "relaxed_in": "r²SCAN", "starting_structure": "a calculated one from the Alexandria database"}, "values": {"plasma_frequency_eV": 8.68, "rms_fermi_velocity_1e5_m_per_s": 12.8, "resistivity_times_mean_free_path_1e-16_ohm_m2": 8.52, "lowest_plasma_frequency_eV": 8.6, "highest_plasma_frequency_eV": 8.72, "resistivity_times_mean_free_path_along_best_axis_1e-16_ohm_m2": 8.49, "resistivity_times_mean_free_path_along_worst_axis_1e-16_ohm_m2": 8.58}, "ground_state": {"method": "r²SCAN", "program": "dft", "energy_above_hull_meV_per_atom": 72, "magnetic_order": "none"}, "notes_on_the_results": {"notes": ["The plasma frequency is 8.72 eV in the ab plane and 8.60 along c, with a root mean square of 8.68. On their own k-mesh, these sums have 0.23 states per eV and atom at the Fermi level.", "The resistivity times λ is 8.49 × 10⁻¹⁶ Ω m² in the ab plane and 8.58 along c, with a harmonic mean of 8.52."]}, "run_times": {"this_property": ["r²SCAN single point with band energies (9 atoms, 375 k-points, bands at 78 k-points): 22 s on 4 vCPUs (Intel Xeon).", "r²SCAN single point with band energies, 4 runs (9 atoms, 375 k-points): from 7 s (bands at 320 k-points) to 20 s (bands at 430 k-points) on 16 vCPUs, summing to 59 s.", "BoltzTraP2, band interpolation and Boltzmann transport, 3 runs (9 atoms, 4 bands): from 11 s (78 irreducible k-points) to 13 s (210 irreducible k-points) on 4 vCPUs (AMD EPYC), summing to 36 s.", "Together these used 20 vCPU-minutes."]}}